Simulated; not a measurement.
{"formula": "Hf5TaCo6", "space_group": "Immm", "property": "Bader charges", "method": {"name": "r²SCAN, with Bader's analysis of the density", "program": "our DFT code", "known_error": "In our tests on over 100 crystals, our DFT code's and VASP's mean charges of an element differed by 0.01 e in the median, and by about 0.3 e at most, in perchlorates, where our DFT code's match a calculation with all the electrons."}, "notes": ["Sites are numbered by element in the order of the structure's list, and are given only where an element's atoms differ by 0.05 e or more.", "A Bader charge is not an oxidation state: in a salt it's usually smaller, and in an alloy it also counts how the atoms share the space.", "Our own script averages the atoms' charges, and gives any maximum of the density on a bond between two like atoms of a non-metal or metalloid to those atoms.", "Electrons between the atoms, as in an electride, count as an atom's unless the density has a maximum there.", "The values leave out spin–orbit coupling.", "The remaining notes are on the crystal's structure and ground state.", "r²SCAN puts the magnetic metals Cr, Fe and Co too low in energy beside many of their compounds, so one that has been made can seem unstable, most of all where that element is among its competing phases.", "r²SCAN can give a metal moments that are too large, or that the real one lacks, and can choose the wrong order."], "structure": {"cell": {"a": 4.454, "b": 6.308, "c": 13.356}, "sites": [["Hf", "2a", 0, 0, 0], ["Hf", "4i", 0, 0, 0.334], ["Hf", "4j", 0.5, 0, 0.1668], ["Ta", "2d", 0.5, 0, 0.5], ["Co", "4h", 0, 0.2431, 0.5], ["Co", "8l", 0, 0.2539, 0.1638]], "relaxed_in": "r²SCAN", "starting_structure": "a calculated one from the Alexandria database"}, "values": {"mean_charges_e": {"Hf": 1.38, "Ta": 0.75, "Co": -1.27}, "charges_of_unlike_sites_e": {"Co1": -1.2, "Co2": -1.31}, "mean_basin_volumes_Å3": {"Hf": 13.9, "Ta": 16.0, "Co": 17.0}}, "ground_state": {"method": "r²SCAN", "program": "our DFT code", "energy_above_hull_meV_per_atom": 19, "magnetic_order": "ferromagnetic"}, "run_times": {"this_property": ["Our DFT code, r²SCAN single point with Bader charges (12 atoms, 512 k-points, spin-polarised): 65 s on 16 vCPUs (Intel Xeon)."]}}